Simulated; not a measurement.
{"formula": "LaOBr", "space_group": "P4/nmm", "property": "the gap and the moments in a hybrid functional", "method": {"name": "a hybrid functional, starting from the crystal as relaxed in r²SCAN", "program": "dft", "settings": {"hybrid": "r2SCAN0"}, "run_in": "r²SCAN0", "as_run": ["The DFT code calculated the crystal as relaxed in r²SCAN, with no atom moved, in r²SCAN0, which has 25% exact exchange at every range, with the rest of exchange and correlation from r²SCAN."], "in_general": "Bands and any moments are made self-consistent in the hybrid from the ground state's magnetic order, with atoms held and without spin–orbit coupling. The less a crystal screens, the more exact exchange it needs. In our tests against 125 nonmagnetic solids' measured gaps, HSE06 was mostly nearer where PBE0 gave under 5 eV, which averaged 0.5 too wide. PBE0 was nearer above. Beyond 6.5 eV both fell short. The DFT code gives the levels and the moments, and our own scripts find the band edges among them."}, "notes": ["The DFT code calculated the crystal as relaxed in r²SCAN, with no atom moved, in r²SCAN0, which has 25% exact exchange at every range, with the rest of exchange and correlation from r²SCAN."], "structure": {"origin_choice": 2, "cell": {"a": 4.142, "c": 7.647}, "sites": [["La", "2c", 0.25, 0.25, 0.1572], ["O", "2a", 0.75, 0.25, 0], ["Br", "2c", 0.25, 0.25, 0.6427]], "relaxed_in": "r²SCAN", "starting_structure": "a measured one from the Crystallography Open Database"}, "values": {"band_gap_by_r²SCAN0_in_eV": 6.37}, "notes_on_the_results": {"notes": ["Band gap (r²SCAN0): 6.37 eV, direct, at Γ. r²SCAN's own gap is 4.29 eV, and direct."]}, "run_times": {"this_calculation": ["r²SCAN0 single point with band energies (6 atoms, 75 k-points, bands at 2 k-points): 19 s on 16 vCPUs (Intel Xeon)."]}}